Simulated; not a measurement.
{"material": "amorphous SiO₂/largely crystalline HfO₂ with an oxide layer of Y, at 10.9×10¹⁴ cations/cm²", "family": "thinner and thicker dipole layers between amorphous silica and largely crystalline hafnia", "design": {"dopant": "Y", "codopant": null, "share": 50, "cations": 12}, "added_cations_1e14_per_cm2": {"Y": 10.88}, "method": "Learned potentials made this structure. NEP89 quenched the two films, and PET-MAD relaxed them, and then, with every mass set to 25 u, melted the middle of the stack at 5000 K, held it at 3200 K for 4.5 ps, cooled it to 1400 K in 9 ps and then to 100 K, and relaxed it. r²SCAN at 500 eV (PAW, Γ point, dipole correction) then relaxed it for up to 12 steps, towards 0.12 eV/Å. Atoms tagged 0 stayed where the potentials put them, and those tagged 2 moved as one body. The undoped stacks' and crystalline oxides' values were calculated beforehand in the DFT code, with the same PAW files. A threshold shift is the vacuum step of a blank, which is the same stack with a layer of HfO₂, less this stack's. The blank's layer has as many cations as this one. What HSE06 adds to the blank is taken from a blank with eight. No cell was tested for whether bonds still join the silica to the hafnia.", "check_against_measurements": "At this dose the method failed its check. With La, Al and Y, mean shifts from the blank were 0.37 V off, where predicting no shift gives 0.29, though the three came out in the measured order. From the stack with no layer, which wasn't the check's zero, they were 0.20 V off. The measured values were interpolated or scaled from other doses, and the other elements and quantities are unchecked at this one. Measured with Y alone, in other stacks: −0.14 V for 0.1 nm of its oxide, and −0.22 V for 0.7 nm (Zheng et al., IEEE Transactions on Electron Devices, 2022).", "limits": "There is no silicon channel, gate metal or fixed charge, and the layer was put at the interface by hand. The potentials have no explicit long-range electrostatics. PET-MAD's energies favour large dipoles more than r²SCAN's do, so it probably exaggerates differences between layers. The slab's free faces can set its gap. The melt's height is fixed by an assumed volume for each oxide, which the added thickness mostly repeats.", "note": "This is one small glass. Its step scatters from glass to glass by 0.6 to 1.2 V, depending on the layer, so only the mean of many is a prediction. A state's shares are as the DFT code divides it among the atoms, and another division would give other shares.", "zero_of_the_shifts": "The blank only adds HfO₂ to HfO₂, which should shift nothing, yet its vacuum step lies 0.41 ± 0.05 V from that of the stack with no layer, for an unknown cause. So the zero of these shifts is unsure by about that much, and those from the blank were mostly more negative than the measured ones.", "threshold_shift_of_all_cells_V": {"mean": -0.667, "standard_error": 0.079, "cells": 128, "mean_from_the_stack_with_no_layer": -0.257}, "r2SCAN": {"vacuum_step_hafnia_less_silica_eV": -0.792, "slab_gap_eV": 4.069, "highest_filled_state_shares": {"Si": 0.0, "O": 0.95, "Hf": 0.05, "Y": 0.0}, "lowest_empty_state_shares": {"Si": 0.06, "O": 0.64, "Hf": 0.03, "Y": 0.27}, "threshold_shift_V": -0.731, "largest_force_left_eV_per_angstrom": 0.308, "dopants": {"Y": {"effective_coordination_number": 5.1, "oxygen_bond_angstrom": 2.25, "share_of_its_oxygens_on_Si": 0.45, "share_of_its_oxygens_on_Hf": 0.5}}, "Si_O_Si_bridges": 40, "oxygens_on_one_Si": 16, "O_O_bonds": 0}, "structure_from_the_learned_potentials": {"cell_angstrom": [10.5, 10.5, 31.0], "elements": "Si O O O O O O O O O Si Si O Si O O O O O Si O O Si Si Si O O Si O O O O O Si Si Si Si O O O Si O Si O O Si O Si O O O O O O O Si Si O O Si O Si Si O O Si O O O O O Si Hf Hf O Hf Hf O O O Hf O Hf O O O O O O O O O O O Hf Hf O O O O O O O O O O O Hf O O O Hf O Hf Hf O Hf O O Hf O Hf Hf O O Hf O O Hf O O Hf Hf O Hf O O O Hf O Hf O O Hf O O Y Y O O O Y Y Y O Y Y Y O Y O O Y O Y O Y O O O O O O O", "tags": "010010000000111110100001100110100011110101010110101010110010011000011110111212122212222222211122112221121221121212111212122211122111212111121221111111111111111111111111111111", "positions_angstrom": [[1.001, 0.464, 6.44], [0.616, 9.103, 10.173], [0.733, 9.462, 5.814], [10.414, 1.648, 6.099], [4.668, 1.114, 17.315], [9.079, 9.995, 8.778], [3.467, 5.588, 7.653], [7.79, 6.24, 5.452], [2.524, 7.428, 5.827], [0.857, 7.606, 7.765], [3.625, 1.691, 6.904], [9.263, 5.832, 6.035], [7.19, 4.546, 16.192], [5.713, 7.149, 13.137], [9.148, 1.64, 12.604], [4.095, 9.01, 16.913], [7.899, 3.998, 12.379], [1.061, 4.887, 8.002], [1.077, 0.941, 12.948], [0.24, 6.236, 8.395], [2.949, 3.075, 7.391], [9.174, 3.035, 8.132], [0.988, 7.881, 6.163], [6.913, 4.835, 11.381], [5.084, 2.5, 11.777], [4.939, 6.402, 5.504], [7.831, 2.153, 6.074], [0.189, 1.699, 11.866], [0.31, 6.485, 10.008], [4.55, 7.909, 7.584], [4.803, 1.634, 10.455], [6.599, 3.22, 8.132], [0.977, 0.293, 8.046], [2.572, 4.368, 8.265], [7.879, 2.41, 11.99], [0.057, 10.371, 9.311], [0.036, 7.975, 16.216], [7.63, 9.071, 10.652], [10.41, 6.859, 5.443], [4.513, 7.866, 12.225], [3.802, 6.824, 6.619], [7.911, 2.324, 10.359], [9.294, 2.764, 6.508], [7.669, 4.824, 9.923], [5.089, 1.95, 6.236], [4.277, 8.07, 10.598], [5.485, 4.05, 11.343], [7.906, 3.385, 9.109], [0.508, 3.25, 11.683], [3.947, 0.714, 8.137], [2.755, 7.498, 10.445], [9.305, 6.053, 7.659], [0.046, 1.056, 10.389], [6.349, 5.993, 7.614], [2.931, 4.189, 9.78], [5.228, 10.128, 16.905], [7.565, 9.588, 9.108], [6.233, 4.165, 5.677], [0.865, 7.551, 12.312], [6.339, 5.727, 6.008], [6.504, 0.295, 8.882], [4.942, 0.444, 9.374], [1.157, 7.706, 10.732], [2.498, 0.951, 5.992], [7.126, 8.416, 8.089], [6.422, 2.822, 6.545], [9.533, 4.225, 5.783], [2.328, 5.006, 13.783], [5.402, 7.168, 9.859], [9.975, 9.494, 16.252], [4.418, 9.596, 10.141], [5.906, 7.376, 8.319], [0.972, 0.504, 20.141], [9.171, 2.837, 21.507], [4.594, 3.529, 19.328], [8.848, 7.132, 25.129], [1.95, 8.034, 21.317], [1.844, 8.386, 23.544], [10.499, 7.181, 21.21], [1.848, 0.411, 23.739], [3.597, 9.798, 24.028], [5.347, 8.386, 23.546], [6.723, 3.805, 19.949], [0.1, 5.982, 25.552], [3.597, 3.175, 25.499], [8.847, 5.659, 23.743], [0.097, 8.422, 25.501], [5.346, 3.135, 23.543], [7.093, 3.174, 25.499], [7.097, 8.424, 25.504], [3.598, 0.735, 25.553], [1.84, 4.105, 19.656], [3.52, 4.363, 21.831], [10.059, 4.52, 17.447], [3.598, 4.547, 24.028], [0.097, 9.796, 24.031], [5.733, 5.761, 19.75], [8.44, 9.029, 19.539], [0.098, 3.173, 25.497], [7.096, 0.734, 25.557], [1.848, 3.136, 23.543], [6.775, 4.689, 21.896], [0.335, 1.804, 21.594], [3.598, 5.984, 25.555], [9.708, 1.182, 19.33], [8.846, 8.386, 23.546], [5.349, 0.41, 23.739], [8.614, 5.733, 16.847], [5.201, 0.7, 19.905], [5.346, 5.661, 23.74], [7.534, 7.168, 21.19], [7.097, 9.797, 24.033], [3.754, 2.659, 12.676], [1.849, 7.131, 25.126], [3.726, 1.79, 18.994], [2.722, 1.52, 20.786], [6.994, 7.734, 18.954], [8.846, 0.41, 23.744], [7.211, 9.851, 21.912], [5.348, 1.882, 25.126], [1.948, 9.264, 19.688], [8.847, 1.882, 25.128], [5.347, 7.132, 25.129], [7.096, 5.985, 25.553], [3.436, 9.548, 21.974], [3.52, 5.362, 19.793], [5.488, 8.347, 20.219], [0.098, 0.734, 25.553], [1.848, 1.883, 25.126], [0.129, 4.352, 21.885], [3.725, 6.836, 21.396], [1.903, 3.243, 21.489], [7.096, 4.547, 24.028], [0.224, 9.668, 21.771], [0.098, 4.547, 24.027], [7.018, 2.559, 18.341], [8.404, 6.289, 18.74], [8.784, 4.046, 19.991], [8.999, 8.485, 21.418], [1.85, 5.661, 23.736], [5.747, 6.485, 21.662], [3.593, 8.425, 25.498], [8.846, 3.136, 23.544], [5.261, 9.918, 21.339], [3.733, 6.082, 17.833], [6.047, 0.018, 15.535], [8.607, 8.241, 12.338], [10.382, 2.385, 17.467], [1.78, 1.392, 18.432], [1.124, 2.135, 15.674], [6.42, 1.88, 12.527], [2.464, 7.919, 17.89], [10.444, 5.605, 19.577], [6.576, 2.353, 16.241], [0.269, 7.311, 17.672], [5.231, 5.621, 16.298], [7.721, 9.057, 15.585], [2.838, 3.027, 14.761], [7.334, 2.144, 21.002], [2.499, 7.097, 13.819], [8.926, 9.613, 13.786], [6.699, 6.281, 12.095], [10.19, 0.686, 14.682], [1.54, 7.891, 15.548], [2.328, 4.162, 11.725], [8.722, 1.623, 16.068], [7.567, 0.647, 19.322], [4.61, 3.569, 15.786], [9.341, 7.101, 15.468], [6.549, 9.659, 17.847], [6.87, 7.191, 16.904], [6.84, 8.089, 13.74], [1.966, 6.69, 19.694], [4.774, 6.487, 14.269]]}, "structure_after_r2SCAN": {"cell_angstrom": [10.5, 10.5, 31.0], "elements": "Si O O O O O O O O O Si Si O Si O O O O O Si O O Si Si Si O O Si O O O O O Si Si Si Si O O O Si O Si O O Si O Si O O O O O O O Si Si O O Si O Si Si O O Si O O O O O Si Hf Hf O Hf Hf O O O Hf O Hf O O O O O O O O O O O Hf Hf O O O O O O O O O O O Hf O O O Hf O Hf Hf O Hf O O Hf O Hf Hf O O Hf O O Hf O O Hf Hf O Hf O O O Hf O Hf O O Hf O O Y Y O O O Y Y Y O Y Y Y O Y O O Y O Y O Y O O O O O O O", "tags": "010010000000111110100001100110100011110101010110101010110010011000011110111212122212222222211122112221121221121212111212122211122111212111121221111111111111111111111111111111", "positions_angstrom": [[1.001, 0.464, 6.44], [0.654, 9.123, 10.159], [0.733, 9.462, 5.814], [10.414, 1.648, 6.099], [5.126, 1.263, 17.105], [9.079, 9.995, 8.778], [3.467, 5.588, 7.653], [7.79, 6.24, 5.452], [2.524, 7.428, 5.827], [0.857, 7.606, 7.765], [3.625, 1.691, 6.904], [9.263, 5.832, 6.035], [7.714, 4.681, 16.063], [5.946, 7.258, 13.077], [9.17, 1.718, 12.547], [4.603, 9.148, 16.694], [7.881, 4.003, 12.39], [1.061, 4.887, 8.002], [1.234, 1.754, 12.61], [0.24, 6.236, 8.395], [2.949, 3.075, 7.391], [9.174, 3.035, 8.132], [0.988, 7.881, 6.163], [6.959, 4.865, 11.352], [5.128, 2.528, 11.738], [4.939, 6.402, 5.504], [7.831, 2.153, 6.074], [0.014, 2.026, 11.592], [0.338, 6.534, 9.991], [4.55, 7.909, 7.584], [4.797, 1.684, 10.412], [6.599, 3.22, 8.132], [0.977, 0.293, 8.046], [2.572, 4.368, 8.265], [7.855, 2.428, 11.967], [0.05, 10.361, 9.29], [0.511, 8.138, 15.969], [7.651, 9.07, 10.638], [10.41, 6.859, 5.443], [4.696, 7.979, 12.218], [3.802, 6.824, 6.619], [7.886, 2.315, 10.341], [9.294, 2.764, 6.508], [7.718, 4.826, 9.901], [5.089, 1.95, 6.236], [4.356, 8.114, 10.612], [5.545, 4.062, 11.295], [7.906, 3.385, 9.109], [0.083, 3.552, 11.141], [3.947, 0.714, 8.137], [2.828, 7.543, 10.529], [9.305, 6.053, 7.659], [-0.016, 1.053, 10.331], [6.349, 5.993, 7.614], [2.876, 4.196, 9.81], [5.714, 10.284, 16.708], [7.565, 9.588, 9.108], [6.233, 4.165, 5.677], [0.896, 7.605, 12.288], [6.339, 5.727, 6.008], [6.504, 0.295, 8.882], [4.953, 0.471, 9.368], [1.211, 7.721, 10.718], [2.498, 0.951, 5.992], [7.126, 8.416, 8.089], [6.422, 2.822, 6.545], [9.533, 4.225, 5.783], [2.48, 4.988, 13.562], [5.419, 7.168, 9.852], [10.445, 9.654, 16.008], [4.436, 9.629, 10.133], [5.906, 7.376, 8.319], [1.507, 0.647, 19.961], [9.727, 2.924, 21.236], [5.142, 3.686, 19.064], [9.391, 7.282, 24.873], [2.479, 8.171, 21.079], [2.387, 8.536, 23.288], [11.026, 7.32, 20.976], [2.391, 0.562, 23.483], [4.14, 9.948, 23.772], [5.89, 8.536, 23.29], [7.268, 3.961, 19.721], [0.643, 6.132, 25.296], [4.14, 3.326, 25.243], [9.39, 5.81, 23.487], [0.64, 8.572, 25.245], [5.888, 3.286, 23.287], [7.636, 3.324, 25.242], [7.64, 8.575, 25.248], [4.141, 0.885, 25.297], [2.406, 4.212, 19.397], [4.06, 4.515, 21.578], [10.606, 4.664, 17.216], [4.14, 4.697, 23.772], [0.64, 9.947, 23.775], [6.257, 5.927, 19.505], [8.99, 9.165, 19.286], [0.641, 3.324, 25.241], [7.639, 0.885, 25.301], [2.391, 3.287, 23.287], [7.31, 4.863, 21.638], [0.915, 1.931, 21.442], [4.141, 6.135, 25.299], [10.189, 1.385, 19.268], [9.389, 8.537, 23.29], [5.892, 0.561, 23.483], [9.153, 5.88, 16.648], [5.702, 0.856, 19.679], [5.889, 5.811, 23.484], [8.048, 7.34, 20.955], [7.64, 9.947, 23.777], [3.864, 2.636, 12.701], [2.392, 7.282, 24.87], [4.226, 1.964, 18.786], [3.261, 1.653, 20.568], [7.526, 7.874, 18.754], [9.389, 0.56, 23.488], [7.754, 10.027, 21.639], [5.891, 2.032, 24.87], [2.457, 9.398, 19.454], [9.39, 2.033, 24.872], [5.89, 7.282, 24.873], [7.638, 6.136, 25.297], [3.956, 9.694, 21.72], [4.047, 5.512, 19.557], [6.019, 8.509, 20.004], [0.641, 0.885, 25.297], [2.391, 2.034, 24.87], [0.665, 4.48, 21.602], [4.25, 6.994, 21.15], [2.443, 3.387, 21.25], [7.639, 4.698, 23.772], [0.752, 9.809, 21.535], [0.641, 4.698, 23.771], [7.557, 2.649, 18.142], [8.92, 6.398, 18.544], [9.332, 4.145, 19.728], [9.535, 8.621, 21.172], [2.393, 5.812, 23.48], [6.263, 6.644, 21.433], [4.136, 8.576, 25.242], [9.389, 3.286, 23.288], [5.777, 10.08, 21.116], [4.217, 6.241, 17.613], [6.548, 0.19, 15.352], [8.881, 8.322, 12.226], [10.829, 2.516, 17.312], [2.253, 1.532, 18.24], [1.561, 2.188, 15.522], [6.433, 1.851, 12.488], [2.948, 8.07, 17.654], [10.972, 5.719, 19.379], [7.058, 2.508, 16.067], [0.742, 7.475, 17.426], [5.755, 5.778, 16.169], [8.167, 9.193, 15.422], [3.258, 3.241, 14.762], [7.842, 2.322, 20.804], [2.754, 7.06, 13.572], [9.322, 9.742, 13.584], [6.801, 6.327, 12.01], [10.579, 0.894, 14.471], [2.011, 8.039, 15.297], [2.119, 3.814, 11.716], [9.212, 1.772, 15.869], [8.056, 0.766, 19.177], [5.123, 3.748, 15.633], [9.829, 7.247, 15.227], [7.034, 9.812, 17.649], [7.414, 7.349, 16.707], [7.127, 8.157, 13.655], [2.477, 6.821, 19.463], [5.028, 6.545, 14.19]]}, "run_times": ["melt and quench of 2 cells with the learned potential PET-MAD, 64 runs (174 atoms): 2,222 to 5,512 s each on 4 vCPUs (AMD EPYC, Intel Xeon).", "r²SCAN relaxation, 128 runs (174 atoms): 111 to 937 s each on 16 vCPUs (AMD EPYC, Intel Xeon).", "HSE06 single point, 4 runs (174 atoms): 446 to 554 s each on 16 vCPUs (AMD EPYC)."]}